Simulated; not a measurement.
{"material": "amorphous SiO₂/largely crystalline HfO₂ with an oxide layer of Pm", "family": "dipole layers between amorphous silica and largely crystalline hafnia", "design": {"dopant": "Pm", "codopant": null, "share": 50}, "added_cations_1e14_per_cm2": {"Pm": 7.26}, "method": "Learned potentials made this structure. NEP89 quenched the two films, and PET-MAD relaxed them, and then, with every mass set to 25 u, melted the middle of the stack at 5000 K, held it at 3200 K for 4.5 ps, cooled it to 1400 K in 9 ps and then to 100 K, and relaxed it. r²SCAN in our DFT code at 500 eV (PAW, Γ point, dipole correction) then relaxed it for up to 12 steps, towards 0.12 eV/Å. Atoms tagged 0 stayed where the potentials put them, and those tagged 2 moved as one body. The undoped stacks' and crystalline oxides' values were calculated beforehand in our DFT code, with the same PAW files. A threshold shift is the vacuum step of a blank, which is the same stack with a layer of HfO₂, less this stack's. The learned potential is poor for open 4f shells, so it melted La in place of Pm, and only the DFT relaxation tells the two apart. There Pm is trivalent, with its 4f electrons held in the core, so their levels are left out of the gap.", "check_against_measurements": "This method missed its check: for six elements, differences between mean shifts were 0.32 V off, where 0.25 was allowed and predicting no change gives 0.44. That supports a large change's direction, and not its size. The other quantities are unchecked. No measured shift was compared for Pm.", "limits": "There is no silicon channel, gate metal or fixed charge, and the layer was put at the interface by hand. The potentials have no explicit long-range electrostatics. PET-MAD's energies favour large dipoles more than r²SCAN's do, so it probably exaggerates differences between layers. The slab's free faces can set its gap. The melt's height is fixed by an assumed volume for each oxide, which the added thickness mostly repeats.", "note": "This is one small glass. Its step scatters from glass to glass by 0.6 to 1.2 V, depending on the layer, so only the mean of many is a prediction. A state's shares are as our DFT code divides it among the atoms, and another division would give other shares.", "caution": "Some of these results are doubtful; see the notes after them.", "zero_of_the_shifts": "The blank only adds HfO₂ to HfO₂, which should shift nothing, yet its vacuum step lies 0.26 ± 0.05 V from that of the stack with no layer, for an unknown cause. So the zero of these shifts is unsure by about that much, and those from the blank were mostly more negative than the measured ones.", "threshold_shift_of_all_cells_V": {"mean": -0.532, "standard_error": 0.08, "cells": 127, "mean_from_the_stack_with_no_layer": -0.267}, "r2SCAN": {"vacuum_step_hafnia_less_silica_eV": -0.282, "slab_gap_eV": 3.866, "highest_filled_state_shares": {"O": 0.95, "Si": 0.0, "Hf": 0.04, "Pm": 0.01}, "lowest_empty_state_shares": {"O": 0.41, "Si": 0.04, "Hf": 0.09, "Pm": 0.46}, "threshold_shift_V": -1.413, "largest_force_left_eV_per_angstrom": 0.068, "dopants": {"Pm": {"effective_coordination_number": 5.78, "oxygen_bond_angstrom": 2.395, "share_of_its_oxygens_on_Si": 0.38, "share_of_its_oxygens_on_Hf": 0.68}}, "Si_O_Si_bridges": 41, "oxygens_on_one_Si": 14, "O_O_bonds": 0}, "structure_from_the_learned_potentials": {"cell_angstrom": [10.5, 10.5, 29.0], "elements": "O O O O O Si Si O O O O O O O Si O O Si O O O Si Si Si Si O O Si O O O Si O Si O O O O O O O Si O O O Si O Si O O Si Si O O Si O Si O O Si Si O O O Si O Si O O Si O Si O O O O Hf Hf O Hf Hf O O O O O O O O Hf O O Hf Hf O Hf O Hf Hf O O O Hf O Hf Hf O Hf O Hf O O O O Hf O Hf Hf O Hf O Hf O Hf O O O O O O O O O O O O O O O Hf Hf Hf O O O Pm Pm O O Pm O O O O Pm Pm Pm O O Pm O Pm O O", "tags": "00010000110000011110000101110100111110010010011010111110110100111001111021121221221111122221212221111121122211212212122211121112221211222121211211111111111111111111", "positions_angstrom": [[8.595, 2.858, 5.046], [7.49, 2.323, 7.356], [4.572, 2.184, 7.64], [8.41, 8.285, 15.211], [8.938, 7.068, 8.297], [7.246, 3.088, 5.947], [4.482, 1.883, 6.051], [7.182, 4.684, 6.229], [3.386, 5.265, 9.824], [4.359, 0.337, 9.481], [0.291, 10.341, 7.71], [3.583, 8.041, 5.594], [9.866, 8.601, 6.004], [5.073, 6.066, 6.158], [10.054, 2.414, 5.648], [8.684, 5.797, 10.333], [1.848, 2.39, 12.587], [4.459, 1.921, 9.259], [4.538, 2.144, 12.34], [5.875, 2.416, 5.367], [7.478, 7.368, 6.196], [3.532, 6.531, 6.198], [8.811, 2.454, 8.278], [8.731, 7.296, 13.929], [6.568, 6.095, 6.732], [9.156, 3.606, 9.383], [2.472, 9.278, 10.485], [3.158, 2.827, 11.781], [2.935, 6.519, 7.719], [8.664, 8.437, 12.645], [10.207, 0.818, 5.31], [3.209, 9.513, 6.182], [5.195, 6.336, 11.425], [9.779, 9.203, 11.701], [0.565, 8.271, 11.898], [9.931, 0.216, 12.277], [8.979, 1.149, 9.231], [2.65, 5.409, 5.384], [6.499, 6.269, 8.354], [5.792, 2.453, 10.041], [4.184, 0.282, 5.806], [2.167, 3.931, 5.925], [0.793, 5.495, 9.233], [8.343, 9.506, 7.823], [10.048, 2.59, 7.258], [7.759, 6.704, 9.355], [7.038, 1.094, 12.012], [9.527, 10.202, 8.72], [3.307, 4.454, 12.19], [0.786, 3.398, 5.222], [2.16, 8.51, 11.904], [1.949, 2.376, 16.892], [9.658, 9.348, 10.077], [5.654, 8.826, 12.32], [10.02, 4.903, 10.066], [2.064, 4.099, 7.56], [3.639, 9.406, 9.345], [1.886, 1.366, 18.162], [1.741, 9.798, 5.586], [3.692, 5.789, 11.319], [8.673, 8.107, 7.028], [3.147, 9.31, 7.784], [2.689, 6.937, 11.896], [2.512, 9.29, 13.268], [5.675, 7.885, 11.047], [3.262, 2.797, 5.52], [2.335, 5.307, 8.63], [7.139, 7.803, 10.338], [6.871, 3.598, 12.19], [6.024, 2.31, 11.679], [4.692, 8.273, 9.783], [0.245, 10.005, 6.12], [3.988, 2.682, 23.887], [5.205, 2.45, 20.311], [6.387, 2.505, 14.881], [1.547, 2.682, 23.948], [5.215, 1.52, 16.216], [2.696, 4.431, 23.522], [9.196, 7.931, 21.934], [2.965, 5.705, 17.127], [0.108, 6.18, 22.424], [9.237, 9.686, 23.884], [6.559, 8.238, 18.812], [2.812, 3.063, 19.859], [9.16, 3.453, 13.912], [5.258, 9.993, 20.293], [1.792, 3.967, 17.407], [9.236, 2.685, 23.886], [6.795, 2.683, 23.941], [2.695, 0.931, 23.521], [6.476, 0.934, 22.123], [8.08, 6.3, 19.677], [7.942, 4.433, 23.515], [8.456, 4.346, 19.909], [1.546, 9.679, 23.947], [0.109, 2.683, 22.418], [9.199, 0.939, 21.93], [6.441, 1.072, 19.356], [3.321, 0.996, 19.668], [5.085, 10.265, 15.358], [2.774, 5.995, 15.118], [0.118, 2.646, 20.358], [2.695, 7.93, 23.524], [7.531, 6.229, 13.73], [9.61, 9.544, 16.457], [5.358, 6.183, 22.414], [6.472, 4.434, 22.124], [7.943, 7.932, 23.516], [7.894, 10.254, 19.871], [9.606, 0.919, 19.765], [3.948, 0.934, 21.936], [4.595, 4.628, 17.653], [6.796, 6.184, 23.939], [3.989, 9.686, 23.893], [4.666, 8.168, 19.491], [3.947, 7.937, 21.937], [8.339, 8.266, 19.791], [7.945, 0.934, 23.513], [1.224, 0.932, 22.132], [0.111, 9.681, 22.417], [2.65, 5.652, 19.241], [1.12, 4.221, 19.44], [4.606, 1.02, 18.208], [5.358, 2.683, 22.415], [0.945, 9.591, 15.762], [5.085, 6.287, 20.262], [0.204, 5.87, 20.304], [1.222, 4.434, 22.136], [1.548, 6.18, 23.954], [3.991, 6.183, 23.89], [6.596, 4.321, 19.145], [6.796, 9.684, 23.942], [9.025, 0.456, 15.118], [1.73, 7.331, 17.174], [9.193, 4.439, 21.931], [3.944, 4.437, 21.934], [9.237, 6.182, 23.895], [8.042, 2.285, 19.79], [1.224, 7.927, 22.135], [4.499, 4.363, 19.674], [5.357, 9.684, 22.418], [7.369, 4.248, 14.163], [4.341, 7.378, 17.566], [6.474, 7.934, 22.125], [3.295, 2.177, 15.999], [0.96, 0.708, 14.086], [9.11, 2.409, 11.794], [3.206, 2.575, 10.138], [0.034, 4.351, 11.481], [3.028, 8.491, 15.589], [10.161, 6.564, 14.027], [9.42, 8.3, 18.136], [10.421, 9.63, 20.331], [2.934, 9.404, 19.425], [1.177, 7.838, 19.287], [8.832, 2.539, 16.55], [6.898, 10.063, 13.827], [6.907, 1.381, 17.396], [7.633, 4.622, 16.093], [1.112, 4.956, 13.727], [9.734, 4.111, 18.411], [6.628, 6.066, 17.628], [0.717, 2.286, 15.816], [9.641, 0.602, 17.795]]}, "structure_after_r2SCAN": {"cell_angstrom": [10.5, 10.5, 29.0], "elements": "O O O O O Si Si O O O O O O O Si O O Si O O O Si Si Si Si O O Si O O O Si O Si O O O O O O O Si O O O Si O Si O O Si Si O O Si O Si O O Si Si O O O Si O Si O O Si O Si O O O O Hf Hf O Hf Hf O O O O O O O O Hf O O Hf Hf O Hf O Hf Hf O O O Hf O Hf Hf O Hf O Hf O O O O Hf O Hf Hf O Hf O Hf O Hf O O O O O O O O O O O O O O O Hf Hf Hf O O O Pm Pm O O Pm O O O O Pm Pm Pm O O Pm O Pm O O", "tags": "00010000110000011110000101110100111110010010011010111110110100111001111021121221221111122221212221111121122211212212122211121112221211222121211211111111111111111111", "positions_angstrom": [[8.595, 2.858, 5.046], [7.49, 2.323, 7.356], [4.572, 2.184, 7.64], [8.467, 8.134, 14.989], [8.938, 7.068, 8.297], [7.246, 3.088, 5.947], [4.482, 1.883, 6.051], [7.182, 4.684, 6.229], [3.436, 5.175, 9.762], [4.489, 0.262, 9.43], [0.291, 10.341, 7.71], [3.583, 8.041, 5.594], [9.866, 8.601, 6.004], [5.073, 6.066, 6.158], [10.054, 2.414, 5.648], [8.727, 5.784, 10.326], [2.001, 2.316, 12.526], [4.554, 1.85, 9.232], [4.745, 2.121, 12.252], [5.875, 2.416, 5.367], [7.478, 7.368, 6.196], [3.532, 6.531, 6.198], [8.811, 2.454, 8.278], [8.818, 7.162, 13.706], [6.568, 6.095, 6.732], [9.178, 3.584, 9.386], [2.503, 9.261, 10.386], [3.322, 2.761, 11.747], [2.935, 6.519, 7.719], [8.772, 8.397, 12.498], [10.207, 0.818, 5.31], [3.209, 9.513, 6.182], [5.295, 6.237, 11.333], [9.91, 9.145, 11.588], [0.658, 8.172, 11.792], [10.176, 0.177, 12.054], [8.992, 1.146, 9.234], [2.65, 5.409, 5.384], [6.499, 6.269, 8.354], [5.934, 2.345, 9.932], [4.184, 0.282, 5.806], [2.167, 3.931, 5.925], [0.805, 5.514, 9.234], [8.343, 9.506, 7.823], [10.048, 2.59, 7.258], [7.78, 6.676, 9.354], [7.218, 0.952, 11.871], [9.527, 10.202, 8.72], [3.406, 4.388, 12.132], [0.786, 3.398, 5.222], [2.244, 8.433, 11.773], [2.1, 2.193, 16.469], [9.702, 9.259, 9.988], [5.699, 8.725, 12.292], [10.048, 4.877, 10.063], [2.064, 4.099, 7.56], [3.71, 9.366, 9.31], [2.025, 1.199, 17.757], [1.741, 9.798, 5.586], [3.785, 5.711, 11.248], [8.673, 8.107, 7.028], [3.147, 9.31, 7.784], [2.796, 6.891, 11.737], [2.642, 9.242, 13.095], [5.723, 7.814, 11.009], [3.262, 2.797, 5.52], [2.335, 5.307, 8.63], [7.186, 7.804, 10.304], [7.16, 3.462, 11.936], [6.225, 2.189, 11.551], [4.727, 8.203, 9.749], [0.245, 10.005, 6.12], [4.252, 2.472, 23.352], [5.447, 2.227, 19.803], [6.583, 2.408, 14.548], [1.811, 2.472, 23.413], [5.361, 1.373, 15.807], [2.96, 4.221, 22.987], [9.46, 7.721, 21.398], [3.212, 5.573, 16.671], [0.372, 5.97, 21.888], [9.501, 9.476, 23.348], [6.807, 8.024, 18.296], [3.062, 2.871, 19.362], [9.35, 3.296, 13.728], [5.504, 9.775, 19.763], [2.069, 3.798, 16.923], [9.5, 2.475, 23.351], [7.059, 2.473, 23.406], [2.959, 0.721, 22.986], [6.74, 0.723, 21.587], [8.31, 6.059, 19.097], [8.206, 4.222, 22.98], [8.709, 4.108, 19.372], [1.811, 9.469, 23.411], [0.374, 2.473, 21.882], [9.463, 0.729, 21.395], [6.693, 0.848, 18.863], [3.532, 0.79, 19.204], [5.275, 10.107, 15.011], [2.879, 5.881, 14.697], [0.357, 2.463, 19.844], [2.96, 7.72, 22.988], [7.597, 6.138, 13.446], [9.822, 9.366, 16.079], [5.622, 5.973, 21.878], [6.736, 4.223, 21.589], [8.207, 7.722, 22.98], [8.162, 10.021, 19.357], [9.878, 0.722, 19.261], [4.212, 0.723, 21.401], [4.832, 4.433, 17.144], [7.06, 5.974, 23.404], [4.253, 9.475, 23.358], [4.9, 7.965, 18.965], [4.211, 7.727, 21.401], [8.568, 8.029, 19.294], [8.209, 0.723, 22.978], [1.488, 0.722, 21.597], [0.375, 9.47, 21.882], [2.892, 5.488, 18.764], [1.375, 4.032, 18.935], [4.791, 0.862, 17.744], [5.622, 2.473, 21.879], [1.163, 9.447, 15.44], [5.361, 6.076, 19.702], [0.437, 5.686, 19.772], [1.486, 4.224, 21.601], [1.813, 5.97, 23.419], [4.256, 5.973, 23.355], [6.827, 4.06, 18.649], [7.061, 9.474, 23.406], [9.238, 0.27, 14.69], [1.985, 7.198, 16.785], [9.457, 4.229, 21.396], [4.209, 4.227, 21.398], [9.501, 5.972, 23.36], [8.282, 2.06, 19.296], [1.488, 7.717, 21.599], [4.752, 4.138, 19.166], [5.622, 9.474, 21.883], [7.562, 4.161, 13.914], [4.615, 7.183, 17.011], [6.738, 7.724, 21.589], [3.382, 1.869, 15.524], [1.13, 0.565, 13.843], [9.254, 2.284, 11.674], [3.318, 2.493, 10.115], [0.109, 4.254, 11.423], [3.202, 8.354, 15.244], [10.223, 6.396, 13.804], [9.763, 8.1, 17.726], [10.752, 9.463, 19.809], [3.176, 9.165, 18.897], [1.398, 7.647, 18.846], [8.986, 2.329, 16.108], [7.095, 9.929, 13.634], [7.11, 1.149, 16.912], [7.878, 4.487, 15.807], [1.146, 4.733, 13.586], [9.989, 3.83, 17.875], [6.791, 5.853, 17.265], [0.821, 2.171, 15.451], [9.811, 0.449, 17.308]]}, "notes_on_the_results": {"known_limit": "Where our DFT code holds a lanthanide's 4f shell in the core, it uses pslibrary's PAW files with an added f projector. That projector was set by agreement with VASP, so a repeat in VASP isn't wholly independent. "}, "run_times": ["melt and quench of 2 cells with the learned potential PET-MAD, 64 runs (164 atoms): 2,072 to 5,028 s each on 4 vCPUs (AMD EPYC, Intel Xeon).", "r²SCAN relaxation in our DFT code, 128 runs (164 atoms): 156 to 1,005 s each on 16 vCPUs (AMD EPYC, Intel Xeon).", "HSE06 single point in our DFT code, 4 runs (164 atoms): 430 to 716 s each on 16 vCPUs (AMD EPYC, Intel Xeon)."]}